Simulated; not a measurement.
{"formula": "Co4AmO8", "space_group": "C2/m", "property": "electric field gradients and quadrupole couplings", "method": {"name": "r²SCAN+U (U = 2.3 eV on Co)", "program": "dft", "known_error": "In our tests on 74 crystals, none a known magnet or with a U, 83 quadrupole couplings lay typically 10% from the measured ones, but small ones can be far off, and in four salts with nearly degenerate d orbitals Fe's Mössbauer splittings were mostly 1.6 to 3 times too large."}, "notes": ["The gradients are for atoms at rest. Vzz is the tensor's principal value of largest size. A coupling is the size of eQVzz/h, for the isotope's tabulated quadrupole moment Q (Stone, IAEA, INDC(NDS)-0833, 2021). A site's number counts its element's sites in the structure's order.", "Spin–orbit coupling is left out, which can move the gradients at and beside Am. In our tests it moved some heavy elements' by next to nothing, and Bi's in Bi₂Se₃ by over half.", "The gradients are those of the magnetic state, whose order, uneven filling of the orbitals or slight distortion can give a site a gradient or an asymmetry that the structure's symmetry forbids. Where it makes a site's atoms differ, the largest is given. An NQR line leaves out the hyperfine field of that order, which would split it.", "The remaining notes are on the crystal's structure and ground state.", "Nearly all the compounds of Am from which the hull is built are copies of like elements' compounds, so a missing competing phase is likelier than usual.", "A partly filled 5f shell has several states in r²SCAN, and a calculation can end in one that is up to 0.1 eV per atom above the lowest, with another gap and another ranking of the magnetic orders. In our tests against measurement, r²SCAN bound trivalent americium too weakly, by about 0.8 eV for each Am atom, and tetravalent by 0.4. So it can make americium divalent where it really isn't.", "The ground state's moments on americium are the spins alone, without the orbital moments that spin–orbit coupling brings. In trivalent americium, the usual kind, the orbital moment cancels the spin, so americium may really have no moment.", "r²SCAN puts the filled 5f levels of americium too high and the empty ones too low, which can close a gap, and then makes its magnetic order unreliable.", "r²SCAN+U can choose the wrong magnetic order, or give one to a crystal that really has none."], "caution": "Some of these results are doubtful; see the notes after them.", "structure": {"cell": {"a": 9.733, "b": 5.626, "c": 6.119, "beta": 120.51}, "sites": [["Co", "2a", 0, 0, 0], ["Co", "2b", 0, 0.5, 0], ["Co", "4e", 0.25, 0.25, 0], ["Am", "2c", 0, 0, 0.5], ["O", "4i", 0.2253, 0, 0.1839], ["O", "4i", 0.2711, 0, 0.8082], ["O", "8j", 0.0233, 0.2459, 0.8085]], "relaxed_in": "r²SCAN+U (U = 2.3 eV on Co)", "starting_structure": "a guess, made by putting other elements into another crystal's structure, with its cell estimated from like compounds, by learned potentials and a fit to DFT's volumes"}, "values": {"sites": {"Co1": {"Vzz_1e21_V_per_m2": -7.18, "asymmetry": 0.2, "Vzz_axis": "towards a neighbouring O", "isotope": "59Co", "quadrupole_coupling_size_MHz": 72.9, "highest_NQR_line_MHz": 15.6}, "Co2": {"Vzz_1e21_V_per_m2": -1.78, "asymmetry": 0.62, "Vzz_axis": "at 21° to its shortest bond (to O)", "isotope": "59Co", "quadrupole_coupling_size_MHz": 18.0, "highest_NQR_line_MHz": 3.71}, "Co3": {"Vzz_1e21_V_per_m2": -6.06, "asymmetry": 0.38, "Vzz_axis": "towards a neighbouring O", "isotope": "59Co", "quadrupole_coupling_size_MHz": 61.5, "highest_NQR_line_MHz": 13.0}, "Am": {"Vzz_1e21_V_per_m2": null}, "O1": {"Vzz_1e21_V_per_m2": -3.45, "asymmetry": 0.11, "isotope": "17O", "quadrupole_coupling_size_MHz": 2.14, "highest_NQR_line_MHz": 0.639}, "O2": {"Vzz_1e21_V_per_m2": -2.78, "asymmetry": 0.29, "isotope": "17O", "quadrupole_coupling_size_MHz": 1.72, "highest_NQR_line_MHz": 0.508}, "O3": {"Vzz_1e21_V_per_m2": 2.63, "asymmetry": 0.92, "isotope": "17O", "quadrupole_coupling_size_MHz": 1.63, "highest_NQR_line_MHz": 0.437}}}, "ground_state": {"method": "r²SCAN+U", "program": "dft", "energy_above_hull_meV_per_atom": 150, "magnetic_order": "ferromagnetic"}, "notes_on_the_results": {"notes": ["In 10²¹ V/m², Vzz comes out as −57.7 (asymmetry 0.13) at Am. That isn't given as a value, since the f shell may be partly filled, and this calculation can't be relied on for which of its orbitals are filled.", "By Löwdin's projections, Co1's d orbitals hold 7.31 electrons, and dxy + dx²−y² − (dxz + dyz)/2 − dz² is −0.12, with z along the axis of Vzz; Co2's d orbitals hold 7.20 electrons, and dxy + dx²−y² − (dxz + dyz)/2 − dz² is +0.01, with z along the axis of Vzz; Co3's d orbitals hold 7.30 electrons, and dxy + dx²−y² − (dxz + dyz)/2 − dz² is −0.10, with z along the axis of Vzz. These counts move charge from anions to cations, so they compare only between sites with like neighbours, and to about 0.03 electron. A positive imbalance makes Vzz more positive, but uneven p orbitals, which aren't counted, often outweigh it.", "At O1, O2 and O3, a coarser mesh of k-points may change the gradient by up to a quarter, or by 0.04 × 10²¹ V/m² where it is small.", "Where the asymmetry is near 1, Vzz's sign and axis say little.", "The remaining notes are on the crystal's structure and ground state.", "The crystal's relaxation began in space group R-3m with 13 atoms in the primitive cell, and didn't keep that symmetry.", "The crystal comes out as a metal with its U, which suits insulators: a U favours moments, and an order of charges or orbitals that would open a gap can be missed.", "Spin–orbit coupling takes the ground state's density of states at the Fermi level from 0.33 to 0.26 per eV per atom."]}, "run_times": {"this_property": ["r²SCAN+U single point with electric field gradients, 2 runs (13 atoms, spin-polarised): 77 s (600 k-points) and 3.7 min (1,344 k-points) on 16 vCPUs (Intel Xeon).", "r²SCAN+U single point (13 atoms, 600 k-points, spin-polarised): 1.9 min on 16 vCPUs (Intel Xeon).", "Together these used 1.8 vCPU-hours."]}}